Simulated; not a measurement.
{"formula": "Zn5GaAl6", "space_group": "P2/m", "property": "relaxed structure and formation energy", "method": {"name": "r²SCAN", "program": "dft", "known_error": "On alloys and other crystals with few anions or none in our tests, it missed measured formation enthalpies by 0.05 eV per atom and volumes by 1.5% on average. Its competing phases and elements may have used any of our builds. Put on one zero, their energies agreed within 0.13 meV per atom in nine of ten, but about one magnetic run in fifty ended in another state."}, "notes": ["The hull is built from a list of measured and predicted phases of these elements, in the same method. Most of those were relaxed by a learned potential and then loosely by DFT, which in a few left the potential's cell as it was.", "The states at the Fermi level are averaged over about 0.1 eV.", "A label such as Zn1 counts that element's sites, in the structure's order.", "The formation energy is relative to hcp Zn, α-Ga and fcc Al."], "structure": {"cell": {"a": 4.803, "b": 5.671, "c": 6.824, "beta": 90.21}, "sites": [["Zn", "1a", 0, 0, 0], ["Zn", "2m", 0.3313, 0, 0.6685], ["Zn", "2n", 0.3371, 0.5, 0.6654], ["Ga", "1b", 0, 0.5, 0], ["Al", "2j", 0.5, 0.2476, 0], ["Al", "4o", 0.1685, 0.2484, 0.3359]], "relaxed_in": "r²SCAN", "before_relaxation": {"source": "a calculated one from the Alexandria database", "space_group": "P-1", "cell": {"a": 4.77, "b": 5.724, "c": 7.105, "alpha": 90.91, "beta": 90.81, "gamma": 90.71}, "sites": [["Zn", "1a", 0, 0, 0], ["Zn", "2i", 0.3329, 0.9997, 0.6675], ["Zn", "2i", 0.3367, 0.4998, 0.6654], ["Ga", "1c", 0, 0.5, 0], ["Al", "2i", 0.1666, 0.2491, 0.3355], ["Al", "2i", 0.1671, 0.75, 0.3363], ["Al", "2i", 0.4997, 0.7519, 0.9998]]}}, "values": {"formation_energy_eV_per_atom": 0.055, "energy_above_hull_meV_per_atom": 55, "cohesive_energy_eV_per_atom": 2.59, "band_gap_eV": 0.0, "states_at_fermi_level_per_eV_per_atom": 0.3, "unenhanced_sommerfeld_coefficient_mJ_per_K2_per_mol_of_atoms": 0.71, "density_g_per_cm3": 4.99, "volume_Å3_per_atom": 15.49, "magnetic_order": "none", "dimensions_of_bonding": 3, "is_polar": false, "nearest_neighbours_Å": {"Zn–Zn": 2.75, "Al–Al": 2.77, "Zn–Al": 2.77, "Ga–Al": 2.8}, "neighbours": {"Zn1": "2 Zn at 2.77 Å, 8 Al (4 at 2.78 and 4 at 2.81 Å) and 2 Ga at 2.84 Å [cuboctahedron]", "Zn2": "4 Zn (1 at 2.77, 1 at 2.82 and 2 at 2.84 Å) and 8 Al (6 at 2.78 and 2 at 2.79 Å) [cuboctahedron]", "Zn3": "3 Zn (1 at 2.75 and 2 at 2.84 Å), 8 Al at 2.77 to 2.82 Å and 1 Ga at 2.80 Å [cuboctahedron]", "Ga": "8 Al (4 at 2.80 and 4 at 2.82 Å) and 4 Zn (2 at 2.80 and 2 at 2.84 Å) [cuboctahedron]", "Al1": "6 Zn (4 at 2.78 and 2 at 2.80 Å), 4 Al (2 at 2.80, 1 at 2.81 and 1 at 2.86 Å) and 2 Ga at 2.80 Å [cuboctahedron]", "Al2": "4 Al at 2.77 to 2.85 Å, 7 Zn at 2.77 to 2.82 Å and 1 Ga at 2.82 Å [cuboctahedron]"}, "lowest_mixture_of_other_formulas": [{"formula": "Al", "share_of_atoms": 0.5}, {"formula": "Zn", "share_of_atoms": 0.417}, {"formula": "Ga", "share_of_atoms": 0.083}], "energy_above_that_mixture_meV_per_atom": 55}, "notes_on_the_results": {"notes": ["DFT reaches this structure both by itself and after a learned potential has taken the relaxation's first steps. No distortion of lower symmetry was looked for, except any that an order of spins or orbitals brings, so the crystal may be unstable against one.", "The crystal's relaxation began in space group P-1 with 12 atoms in the primitive cell, and ended within 0.03 Å of the higher symmetry of space group P2/m.", "Another structure of this formula, one from Alexandria in space group C2/m, lies 12 meV per atom below the crystal. That structure has a formation energy of 0.043 eV per atom and 15.4 Å³ per atom, and is listed with 12 atoms in its primitive cell. On its own mesh of k-points, that structure's gap is zero in r²SCAN.", "No lower state came from starting with parallel spins."]}, "run_times": {"relaxation_and_ground_state": ["The learned potential PET-MAD, first guess at the structure, which DFT may not use (12 atoms): 10 s on 4 vCPUs (Intel Xeon).", "r²SCAN single point, 2 runs (12 atoms, 48 k-points, spin-polarised): 26 to 27 s each on 4 vCPUs (Intel Xeon).", "r²SCAN single point, 4 runs (12 atoms): from 6 s (180 k-points, light settings) to 10 s (480 k-points) on 16 vCPUs (AMD EPYC), summing to 30 s.", "r²SCAN relaxation, 6 runs (12 atoms): from 10 s (72 k-points, 10 steps) to 62 s (200 k-points, 14 steps) on 16 vCPUs, summing to 2.8 min.", "r²SCAN single point with band energies (12 atoms, 240 k-points, bands at 574 k-points): 12 s on 16 vCPUs (AMD EPYC).", "Together these used 60 vCPU-minutes."]}}